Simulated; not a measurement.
{"material": "amorphous SiO₂/largely crystalline HfO₂ with an oxide layer of 75% Ti and 25% Ta", "family": "dipole layers between amorphous silica and largely crystalline hafnia", "design": {"dopant": "Ti", "codopant": "Ta", "share": 25}, "added_cations_1e14_per_cm2": {"Ta": 1.81, "Ti": 5.44}, "method": "Learned potentials made this structure. NEP89 quenched the two films, and PET-MAD relaxed them, and then, with every mass set to 25 u, melted the middle of the stack at 5000 K, held it at 3200 K for 4.5 ps, cooled it to 1400 K in 9 ps and then to 100 K, and relaxed it. r²SCAN at 500 eV (PAW, Γ point, dipole correction) then relaxed it for up to 12 steps, towards 0.12 eV/Å. Atoms tagged 0 stayed where the potentials put them, and those tagged 2 moved as one body. The undoped stacks' and crystalline oxides' values were calculated beforehand in the DFT code, with the same PAW files. A threshold shift is the vacuum step of a blank, which is the same stack with a layer of HfO₂, less this stack's.", "check_against_measurements": "This method missed its check: for six elements, differences between mean shifts were 0.32 V off, where 0.25 was allowed and predicting no change gives 0.44. That supports a large change's direction, and not its size. The other quantities are unchecked. Measured with Ti alone, in other stacks: about +0.25 V for 1 nm of its oxide (Maeng et al., Applied Physics Letters 96, 082905, 2010).", "limits": "There is no silicon channel, gate metal or fixed charge, and the layer was put at the interface by hand. The potentials have no explicit long-range electrostatics. PET-MAD's energies favour large dipoles more than r²SCAN's do, so it probably exaggerates differences between layers. The slab's free faces can set its gap. The melt's height is fixed by an assumed volume for each oxide, which the added thickness mostly repeats.", "note": "This is one small glass. Its step scatters from glass to glass by 0.6 to 1.2 V, depending on the layer, so only the mean of many is a prediction. A state's shares are as the DFT code divides it among the atoms, and another division would give other shares.", "zero_of_the_shifts": "The blank only adds HfO₂ to HfO₂, which should shift nothing, yet its vacuum step lies 0.26 ± 0.05 V from that of the stack with no layer, for an unknown cause. So the zero of these shifts is unsure by about that much, and those from the blank were mostly more negative than the measured ones.", "threshold_shift_of_all_cells_V": {"mean": -0.002, "standard_error": 0.066, "cells": 128, "mean_from_the_stack_with_no_layer": 0.263}, "r2SCAN": {"vacuum_step_hafnia_less_silica_eV": -1.132, "slab_gap_eV": 3.311, "highest_filled_state_shares": {"Si": 0.0, "O": 0.95, "Hf": 0.05, "Ti": 0.0, "Ta": 0.0}, "lowest_empty_state_shares": {"Si": 0.01, "O": 0.19, "Hf": 0.0, "Ti": 0.78, "Ta": 0.02}, "threshold_shift_V": -1.27, "largest_force_left_eV_per_angstrom": 0.09, "dopants": {"Ta": {"effective_coordination_number": 4.39, "oxygen_bond_angstrom": 1.877, "share_of_its_oxygens_on_Si": 0.22, "share_of_its_oxygens_on_Hf": 0.44}, "Ti": {"effective_coordination_number": 4.23, "oxygen_bond_angstrom": 1.864, "share_of_its_oxygens_on_Si": 0.38, "share_of_its_oxygens_on_Hf": 0.29}}, "Si_O_Si_bridges": 42, "oxygens_on_one_Si": 12, "O_O_bonds": 0}, "structure_from_the_learned_potentials": {"cell_angstrom": [10.5, 10.5, 29.0], "elements": "Si O O O O O Si Si Si O O Si O O O O Si O Si O O Si Si O O O Si O O Si O O Si Si O Si O Si O O Si Si Si O O O O O Si O O O O O O O O O Si O O O Si O Si O Si O O O Si O Hf Hf Hf O O O O O O O O O O O O Hf Hf Hf O O Hf Hf Hf O Hf Hf O Hf Hf O O O O O Hf O O O Hf Hf O Hf O O O Hf O Hf O O O O O O O O Hf O O O O O O Hf Hf Hf O Hf O O O O Ti O O O O O O Ti O O O O O Ti Ti O Ti O O Ta Ti Ta O O O", "tags": "1110001011101001010110000001010001111000110010010101001010110110100101012222112221122111111211222121212111221111211122122111122222122121222111221111111111111111111111111", "positions_angstrom": [[9.487, 5.582, 11.228], [8.774, 5.169, 9.86], [3.917, 9.975, 9.738], [1.648, 9.165, 5.606], [3.771, 7.743, 5.228], [7.476, 1.032, 5.869], [0.674, 3.674, 12.849], [8.667, 5.42, 8.282], [4.198, 7.922, 16.239], [1.847, 8.742, 11.334], [7.826, 2.435, 9.611], [5.131, 8.196, 6.015], [7.374, 3.39, 14.426], [7.151, 5.95, 8.162], [3.136, 3.356, 7.171], [6.037, 6.453, 10.952], [9.757, 3.975, 6.259], [10.028, 5.874, 15.992], [4.71, 3.02, 7.143], [2.09, 3.584, 12.066], [1.874, 4.286, 9.429], [0.182, 9.459, 6.222], [2.316, 7.725, 5.924], [6.136, 0.165, 7.891], [9.752, 8.157, 5.884], [8.655, 4.036, 7.448], [6.038, 0.501, 6.331], [1.846, 3.126, 15.559], [9.465, 2.635, 5.454], [2.485, 4.682, 10.911], [4.958, 1.707, 6.205], [1.26, 6.576, 5.505], [10.224, 6.617, 6.069], [3.355, 8.799, 10.741], [0.348, 4.782, 13.987], [6.217, 2.532, 9.886], [5.709, 5.097, 16.394], [5.891, 5.716, 7.173], [1.317, 1.88, 8.472], [0.708, 3.971, 6.976], [5.55, 10.256, 9.424], [5.456, 5.026, 11.486], [0.189, 0.71, 8.631], [9.818, 6.382, 7.641], [6.752, 8.137, 12.802], [0.458, 9.828, 7.798], [9.933, 0.17, 5.506], [5.84, 1.037, 10.38], [9.016, 1.282, 6.222], [0.306, 2.23, 13.476], [6.062, 6.858, 5.999], [0.507, 7.431, 13.307], [9.345, 1.273, 7.843], [4.539, 5.926, 8.065], [3.484, 7.442, 9.867], [2.402, 7.455, 7.534], [7.783, 6.228, 14.815], [9.585, 5.311, 5.331], [1.09, 7.358, 11.813], [4.057, 4.739, 10.764], [4.741, 8.423, 7.586], [4.452, 8.508, 11.888], [6.012, 8.577, 14.192], [5.104, 2.772, 8.687], [5.942, 8.012, 11.403], [5.697, 9.625, 5.508], [1.774, 3.389, 8.042], [2.07, 6.072, 11.627], [5.662, 4.224, 6.573], [5.413, 5.086, 13.107], [3.788, 7.325, 8.341], [6.318, 8.958, 10.11], [4.411, 4.561, 23.332], [7.912, 9.813, 23.351], [6.161, 1.896, 22.236], [7.911, 0.781, 21.958], [9.637, 7.322, 20.072], [7.906, 10.051, 17.781], [6.163, 8.519, 23.72], [4.412, 3.308, 21.748], [7.915, 8.562, 21.765], [8.061, 4.846, 17.963], [4.62, 9.457, 16.369], [6.159, 5.708, 23.765], [6.158, 0.462, 23.772], [9.596, 2.891, 15.784], [6.285, 9.844, 19.71], [1.124, 9.13, 15.945], [4.534, 8.559, 19.596], [6.404, 6.04, 18.087], [6.181, 7.303, 19.997], [4.411, 0.78, 21.95], [9.724, 6.12, 18.185], [0.968, 3.663, 19.608], [4.411, 9.815, 23.347], [0.911, 0.782, 21.951], [0.911, 4.562, 23.338], [7.978, 3.536, 19.594], [4.414, 8.56, 21.764], [6.07, 0.966, 18.41], [7.91, 4.56, 23.336], [1.25, 10.223, 14.341], [2.661, 0.465, 23.768], [7.963, 1.997, 18.293], [5.402, 10.043, 13.974], [4.385, 2.344, 18.147], [2.663, 7.15, 22.245], [9.658, 3.269, 23.711], [9.686, 2.208, 20.148], [4.103, 10.329, 18.806], [4.31, 3.571, 19.721], [0.819, 8.578, 19.632], [9.664, 8.521, 23.721], [7.923, 8.687, 19.577], [6.029, 4.658, 19.477], [0.429, 7.811, 17.835], [7.912, 6.036, 21.952], [9.66, 1.899, 22.24], [6.148, 2.17, 20.107], [9.663, 7.152, 22.246], [2.663, 5.709, 23.766], [2.693, 7.795, 20.038], [9.547, 9.881, 19.821], [1.334, 10.292, 18.867], [2.641, 2.148, 20.132], [2.662, 3.269, 23.703], [0.907, 3.308, 21.754], [9.662, 0.464, 23.772], [2.661, 1.898, 22.234], [7.911, 3.309, 21.751], [10.239, 10.471, 16.738], [9.661, 5.709, 23.766], [0.913, 6.033, 21.952], [0.845, 2.212, 18.155], [0.912, 8.559, 21.764], [9.749, 0.907, 18.535], [0.911, 9.816, 23.347], [6.162, 7.151, 22.244], [6.16, 3.267, 23.705], [2.661, 1.156, 18.27], [2.715, 4.683, 19.633], [9.765, 8.359, 15.324], [4.413, 6.034, 21.947], [2.661, 8.521, 23.718], [8.823, 2.225, 14.266], [7.121, 8.68, 15.357], [0.705, 4.734, 17.787], [8.794, 5.887, 12.616], [10.387, 6.873, 10.812], [7.956, 7.384, 17.99], [2.621, 7.803, 16.034], [0.433, 4.099, 16.029], [10.236, 0.81, 10.189], [8.47, 1.931, 12.325], [6.26, 3.713, 11.0], [5.904, 1.2, 16.369], [5.013, 7.416, 14.864], [9.162, 2.226, 10.798], [1.924, 1.422, 14.69], [10.16, 4.002, 11.513], [9.678, 6.482, 14.287], [9.717, 4.726, 19.814], [4.735, 7.36, 17.724], [8.54, 9.68, 16.004], [4.645, 0.485, 15.352], [6.476, 4.992, 14.701], [8.366, 0.577, 14.787], [2.557, 0.523, 16.318], [3.579, 1.518, 14.146]]}, "structure_after_r2SCAN": {"cell_angstrom": [10.5, 10.5, 29.0], "elements": "Si O O O O O Si Si Si O O Si O O O O Si O Si O O Si Si O O O Si O O Si O O Si Si O Si O Si O O Si Si Si O O O O O Si O O O O O O O O O Si O O O Si O Si O Si O O O Si O Hf Hf Hf O O O O O O O O O O O O Hf Hf Hf O O Hf Hf Hf O Hf Hf O Hf Hf O O O O O Hf O O O Hf Hf O Hf O O O Hf O Hf O O O O O O O O Hf O O O O O O Hf Hf Hf O Hf O O O O Ti O O O O O O Ti O O O O O Ti Ti O Ti O O Ta Ti Ta O O O", "tags": "1110001011101001010110000001010001111000110010010101001010110110100101012222112221122111111211222121212111221111211122122111122222122121222111221111111111111111111111111", "positions_angstrom": [[9.548, 5.583, 11.194], [8.792, 5.165, 9.853], [3.953, 9.986, 9.743], [1.648, 9.165, 5.606], [3.771, 7.743, 5.228], [7.476, 1.032, 5.869], [0.749, 3.663, 12.766], [8.667, 5.42, 8.282], [4.365, 7.954, 16.133], [1.896, 8.747, 11.312], [7.844, 2.435, 9.564], [5.131, 8.196, 6.015], [7.496, 3.475, 14.397], [7.151, 5.95, 8.162], [3.136, 3.356, 7.171], [6.096, 6.449, 10.878], [9.757, 3.975, 6.259], [10.175, 5.871, 15.904], [4.71, 3.02, 7.143], [2.166, 3.565, 12.0], [1.9, 4.303, 9.4], [0.182, 9.459, 6.222], [2.316, 7.725, 5.924], [6.136, 0.165, 7.891], [9.752, 8.157, 5.884], [8.655, 4.036, 7.448], [6.038, 0.501, 6.331], [2.007, 3.147, 15.363], [9.465, 2.635, 5.454], [2.543, 4.682, 10.866], [4.958, 1.707, 6.205], [1.26, 6.576, 5.505], [10.224, 6.617, 6.069], [3.407, 8.805, 10.742], [0.429, 4.77, 13.898], [6.241, 2.531, 9.868], [5.824, 5.119, 16.338], [5.891, 5.716, 7.173], [1.317, 1.88, 8.472], [0.708, 3.971, 6.976], [5.578, 10.267, 9.421], [5.51, 5.039, 11.444], [0.189, 0.71, 8.631], [9.818, 6.382, 7.641], [6.873, 8.134, 12.694], [0.458, 9.828, 7.798], [9.933, 0.17, 5.506], [5.873, 1.042, 10.381], [9.016, 1.282, 6.222], [0.361, 2.217, 13.365], [6.062, 6.858, 5.999], [0.598, 7.424, 13.262], [9.345, 1.273, 7.843], [4.539, 5.926, 8.065], [3.508, 7.451, 9.864], [2.402, 7.455, 7.534], [7.897, 6.295, 14.803], [9.585, 5.311, 5.331], [1.139, 7.357, 11.759], [4.11, 4.767, 10.719], [4.741, 8.423, 7.586], [4.523, 8.474, 11.858], [6.146, 8.597, 14.078], [5.104, 2.772, 8.687], [6.009, 8.001, 11.335], [5.697, 9.625, 5.508], [1.774, 3.389, 8.042], [2.096, 6.058, 11.577], [5.662, 4.224, 6.573], [5.493, 5.116, 13.059], [3.788, 7.325, 8.341], [6.366, 8.966, 10.058], [4.611, 4.637, 23.163], [8.111, 9.89, 23.181], [6.36, 1.973, 22.066], [8.111, 0.858, 21.789], [9.838, 7.399, 19.906], [8.074, 10.126, 17.644], [6.362, 8.595, 23.55], [4.612, 3.384, 21.578], [8.114, 8.639, 21.596], [8.246, 4.92, 17.832], [4.802, 9.483, 16.25], [6.358, 5.785, 23.596], [6.357, 0.539, 23.602], [9.763, 2.891, 15.712], [6.464, 9.912, 19.54], [1.273, 9.132, 15.824], [4.722, 8.634, 19.442], [6.597, 6.113, 17.975], [6.388, 7.38, 19.84], [4.611, 0.857, 21.781], [9.914, 6.178, 18.051], [1.17, 3.726, 19.449], [4.61, 9.892, 23.178], [1.11, 0.858, 21.782], [1.11, 4.639, 23.168], [8.166, 3.595, 19.434], [4.613, 8.637, 21.594], [6.248, 1.03, 18.241], [8.109, 4.637, 23.166], [1.394, 10.204, 14.2], [2.861, 0.541, 23.599], [8.144, 2.067, 18.126], [5.497, 10.039, 13.826], [4.572, 2.413, 17.973], [2.862, 7.227, 22.075], [9.857, 3.345, 23.542], [9.891, 2.27, 19.969], [4.266, 10.395, 18.666], [4.506, 3.636, 19.553], [1.012, 8.659, 19.469], [9.864, 8.598, 23.552], [8.115, 8.765, 19.423], [6.227, 4.728, 19.356], [0.623, 7.872, 17.679], [8.111, 6.113, 21.783], [9.86, 1.976, 22.07], [6.337, 2.229, 19.933], [9.862, 7.228, 22.076], [2.862, 5.786, 23.596], [2.881, 7.882, 19.879], [9.745, 9.957, 19.644], [1.51, 10.354, 18.65], [2.83, 2.209, 19.952], [2.862, 3.346, 23.534], [1.106, 3.385, 21.584], [9.862, 0.541, 23.603], [2.861, 1.974, 22.064], [8.11, 3.386, 21.581], [10.409, 10.527, 16.555], [9.86, 5.786, 23.596], [1.112, 6.11, 21.782], [1.04, 2.292, 17.959], [1.111, 8.636, 21.594], [9.944, 0.981, 18.354], [1.111, 9.892, 23.177], [6.361, 7.228, 22.074], [6.36, 3.343, 23.535], [2.854, 1.225, 18.094], [2.913, 4.745, 19.48], [9.904, 8.364, 15.239], [4.612, 6.11, 21.778], [2.861, 8.598, 23.548], [8.918, 2.277, 14.206], [7.265, 8.75, 15.218], [0.927, 4.808, 17.648], [8.857, 5.875, 12.586], [10.424, 6.887, 10.764], [8.152, 7.464, 17.833], [2.793, 7.834, 15.902], [0.615, 4.094, 15.929], [10.236, 0.802, 10.186], [8.49, 1.988, 12.279], [6.302, 3.718, 10.967], [6.032, 1.246, 16.189], [5.189, 7.414, 14.776], [9.187, 2.251, 10.754], [2.054, 1.406, 14.521], [10.23, 4.008, 11.444], [9.773, 6.488, 14.236], [9.917, 4.789, 19.665], [4.907, 7.402, 17.609], [8.693, 9.704, 15.886], [4.764, 0.506, 15.204], [6.579, 5.068, 14.648], [8.494, 0.615, 14.679], [2.762, 0.554, 16.143], [3.686, 1.488, 13.934]]}, "run_times": ["melt and quench of 2 cells with the learned potential PET-MAD, 64 runs (169 atoms): 2,321 to 8,262 s each on 4 vCPUs (AMD EPYC, Intel Xeon).", "r²SCAN relaxation, 128 runs (169 atoms): 108 to 1,834 s each on 16 vCPUs (AMD EPYC, Intel Xeon).", "HSE06 single point, 4 runs (169 atoms): 456 to 996 s each on 16 vCPUs (AMD EPYC, Intel Xeon)."]}